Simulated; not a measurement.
{"step": "Ru(tmm)* + O* → Ru(CH2C(CH)CH2)* + OH*", "abbreviations": {"tmm": "trimethylenemethane, C4H6"}, "face": "Ru(10-11)", "about": "Part of a network of reactions for the thermal atomic layer deposition of Ru on itself. The slab was cut from the crystal at rev-vdW-DF2's lattice (a = 2.711, c = 4.276 Å), and is 6.5 Å thick, with its lowest 50% of atoms held. In rev-vdW-DF2 its surface energy is 10% above that of the lowest face that was tried, (0001). In rev-vdW-DF2's tests of this slab with Cl, CO and an adatom, a finer k-mesh than the energies' moved an energy of adsorption by up to 0.02 eV (1.0%), a wider cell (where the site was the same) by 0.008 eV (0.4%), and more held layers by 0.09 eV (4.8%), where the percentages are of those energies' mean size.", "method": "Plane-wave PAW DFT in our DFT code. rev-vdW-DF2 made the structures and vibrations, from starts that learned potentials proposed, and r²SCAN+rVV10, optB88-vdW and RPBE are single points on those structures. optB88-vdW is close kin to rev-vdW-DF2, so their agreement shows little, and RPBE has no dispersion, so it binds large fragments too weakly. A star marks what is adsorbed. Each fragment is alone in its cell on a clean face, where a film that grows is crowded and rough. Energies are electronic, with no zero-point energy unless they say so. The slab is Ru56, with its lowest 28 atoms held, in a cell of 0.93 nm² by 22.5 Å, with a dipole correction. Its k-mesh is 2×2 shifted for structures and 3×3 for energies, which are extrapolated from a Gaussian smearing of 0.2 eV. Each energy had a search for lower electronic states. rev-vdW-DF2's also tested for a magnet, and the other methods have spin only where it found one. Wavenumbers are with the slab held still, so by the reduced mass the stretch of a bond to one of its atoms is too low, by up to about half where that atom is much the lighter. Reactants and products are each at their lowest found, and apart, from runs that aren't among those timed here. Atoms count as bonded within 1.22 times the sum of their covalent radii plus 0.1 Å, and hollows of different stacking aren't told apart.", "search": "The learned potential PET-MAD began 18 scans and 40 guesses with the bonds half made, and refined the lowest, which it also tried at 24 other places. Another learned potential climbed from 32 copies of the lowest tops. DFT tried 4 of the lowest paths, and a lower one may exist. Moves between sites and conformers are taken to be faster than the step. One calculator jumped between all these structures, which is the likely cause of any warning on its trajectory's energy.", "known_errors": ["Against 15 barriers of small molecules on Ru, Rh, Ir and NiAl, derived from measurements (three are those of functionals that match molecular beams, one of them RPBE), the mean absolute error was 0.41 eV (46% of the mean size) in rev-vdW-DF2, 0.50 (55%) in r²SCAN+rVV10, 0.35 (39%) in optB88-vdW and 0.16 (18%) in RPBE. On average rev-vdW-DF2 put the 7 from the gas 0.56 eV (77%) too low, the 5 splittings on the surface 0.29 eV (31%) too low and the 3 recombinations 0.28 eV (22%) too high. In rev-vdW-DF2, 29 differences between them of over 0.2 eV (0.87 on average) were 58% off, and 86% had the right sign. So rev-vdW-DF2 missed our pass mark (0.2 eV and 25%, with differences under 50% off and 85% right in sign). RPBE met it. Trends between faces are barely tested. No measured case had a halogen, a precursor or a large ligand, or was on Mo or a silicide.", "In all 26 whole reactions that were checked against tabulated enthalpies (of metal halides, carbonyls and RuO₄), all four methods put the way from the gaseous precursor to the film too far uphill, by a mean 1.6 to 1.9 eV a molecule (47% to 57% of the mean size). Their spread doesn't show this error, and how it's shared among the steps is unknown.", "A random 162 steps were searched again on PET-MAD alone, about three times as hard and from another seed. In rev-vdW-DF2 its top was over 0.1 eV lower (about 14% of a typical barrier) in 24, and that much higher in 11. Only 10 of the lower ones were converged saddles that lead to the products, and those were at most 0.5 eV lower.", "As a test of the program alone, VASP made r²SCAN+rVV10 single points on the same structures for 1099 steps of smaller fragments without spin. Its barriers differed from our DFT code's by a mean 0.004 eV (0.6% of their mean size), and by at most 0.03."], "outcome": "The top is a saddle that was converged on DFT's forces, with a negative curvature along its mode. DFT relaxations from its two sides gave the structures before and after it. Those could stop at 0.05 eV/Å, so either may be a shelf and no true minimum.", "top_above_the_reactants_eV": {"rev-vdW-DF2": 1.38, "r²SCAN+rVV10": 1.46, "optB88-vdW": 1.46, "RPBE": 1.55, "range": "0.17 eV, 12% of their mean size (0.08 eV without RPBE)"}, "reaction_energy_eV": {"rev-vdW-DF2": 0.32, "r²SCAN+rVV10": 0.32, "optB88-vdW": 0.39, "RPBE": 0.47, "range": "0.15 eV, 40% of their mean size (0.07 eV without RPBE)", "signs": "agree"}, "rates": {"about": "By transition-state theory, at kT/h over the highest in free energy of the top and the two sides, with no tunnelling, diffusion or count of equivalent paths. Where two fragments meet, a constant is per site, and is to be multiplied by both coverages. The adsorbate's atoms vibrate harmonically on a rigid slab, with imaginary modes and those under 50 cm⁻¹ raised to that, which understates the entropy of what is loosely bound.", "°C": [200, 300, 400], "forward": {"rev-vdW-DF2_zero_point_change_to_the_top_eV": -0.18, "rev-vdW-DF2_prefactor_over_the_top_at_300_°C_per_s": "5.2e+12", "log10_rate_constant_per_s": {"rev-vdW-DF2": [-0.1, 2.2, 3.8], "r²SCAN+rVV10": [-1.0, 1.4, 3.2], "optB88-vdW": [-0.9, 1.5, 3.2], "RPBE": [-1.9, 0.7, 2.5], "range": [1.8, 1.5, 1.3], "range_without_RPBE": [0.9, 0.8, 0.6]}}, "backward": {"rev-vdW-DF2_zero_point_change_to_the_top_eV": -0.13, "rev-vdW-DF2_prefactor_over_the_top_at_300_°C_per_s": "4.7e+12", "log10_rate_constant_per_s": {"rev-vdW-DF2": [2.8, 4.6, 5.8], "r²SCAN+rVV10": [1.9, 3.8, 5.1], "optB88-vdW": [2.7, 4.5, 5.7], "RPBE": [2.6, 4.3, 5.6], "range": [0.9, 0.8, 0.7], "range_without_RPBE": [0.9, 0.8, 0.7]}}}, "in_rev-vdW-DF2": {"apart": {"Ru(tmm)*": "Ru to 4 Ru; C to 1 Ru (×2); C to 2 Ru", "O*": "O to 3 Ru", "Ru(CH2C(CH)CH2)*": "Ru to 4 Ru; C to 3 Ru; C to 1 Ru (×2)", "OH*": "O to 3 Ru"}, "along_the_path": {"before": {"eV_against_the_top_on_the_structures_mesh": -0.93, "parting_C2–H3_Å": 1.1, "forming_H3–O12_Å": 2.2, "bonded": "Ru to 4 Ru; C to 1 Ru (×2); C to 2 Ru; H to 1 Ru; O to 2 Ru"}, "top": {"eV_against_the_top_on_the_structures_mesh": 0.0, "parting_C2–H3_Å": 1.48, "forming_H3–O12_Å": 1.2, "bonded": "Ru to 4 Ru; C to 1 Ru (×2); C to 2 Ru; H to 1 Ru; O to 2 Ru"}, "after": {"eV_against_the_top_on_the_structures_mesh": -0.68, "parting_C2–H3_Å": 2.93, "forming_H3–O12_Å": 0.98, "bonded": "Ru to 5 Ru; C to 2 Ru (×2); C to 1 Ru; O to 2 Ru"}}, "at_the_top": {"bonds_to_the_slab_Å": {"Ru1–Ru(s)": [2.4, 2.44, 2.55, 2.63], "C2–Ru(s)": [2.05], "C5–Ru(s)": [2.36], "C6–Ru(s)": [2.21, 2.33], "H7–Ru(s)": [2.0], "O12–Ru(s)": [2.01, 2.01]}, "own_bonds_Å": {"C2–C5": 1.45, "C5–C6": 1.48, "C6–H7": 1.14, "Ru1–C9": 2.13, "C5–C9": 1.46, "H3–O12": 1.2}, "bader_charge_e": -1.08, "bader_charges_e": {"Ru1": 0.15, "C2": -0.34, "C5": -0.06, "C6": -0.28, "C9": -0.19, "O12": -0.94}, "work_function_eV": {"clean": 5.2, "with_it": 4.47}, "d_band_centre_of_the_bonded_atoms_when_clean_eV": -1.38, "largest_move_of_a_slab_atom_Å": 0.14, "wavenumbers_cm-1": "1471i 93 112 143 177 193 214 297 333 338 405 445 477 487 526 602 612 670 712 817 865 955 982 1014 1065 1091 1219 1249 1271 1346 1387 2495 2919 2950 2970 3028", "structure_Å": "Ru1 0.00 0.00 1.52; C2 -3.39 -0.23 1.76; H3 -4.69 -0.94 1.65; H4 -3.56 0.65 2.40; C5 -2.33 -1.11 2.20; C6 -2.40 -2.51 1.72; H7 -3.49 -2.86 1.71; H8 -1.81 -3.25 2.28; C9 -1.26 -0.67 3.09; H10 -0.74 -1.46 3.65; H11 -1.50 0.21 3.70; O12 -5.81 -1.31 1.46; Ru(s) 1.36 1.38 -0.27; Ru(s) 1.26 -1.33 -0.26; Ru(s) -1.27 1.44 0.07; Ru(s) -1.33 -1.47 0.09; Ru(s) -3.55 0.01 -0.26; Ru(s) -3.55 -2.78 -0.29; Ru(s) -6.21 -2.72 0.08; Ru(s) -6.23 0.08 0.08"}}, "run_times": ["a search for a fragment's poses with the learned potential PET-MAD (67 atoms): 511 s on 16 vCPUs (AMD EPYC).", "a search for a step's saddles with the learned potential PET-MAD (68 atoms): 289 s on 16 vCPUs (AMD EPYC).", "rev-vdW-DF2 search for a saddle and its ends in our DFT code, with the learned potential PET-MAD choosing the steps, 2 runs (68 atoms): 450 to 1,359 s each on 16 vCPUs (AMD EPYC).", "rev-vdW-DF2 relaxation of a slab in our DFT code (56 atoms): 27 s on 16 vCPUs (AMD EPYC).", "rev-vdW-DF2 single point on a slab in our DFT code, with a search for lower electronic states, 3 runs (56 to 68 atoms): 19 to 372 s each on 16 vCPUs (AMD EPYC).", "r²SCAN+rVV10 single point on a slab in our DFT code, with a search for lower electronic states, 2 runs (56 to 68 atoms): 104 to 134 s each on 16 vCPUs (AMD EPYC).", "optB88-vdW single point on a slab in our DFT code, with a search for lower electronic states, 2 runs (56 to 68 atoms): 45 to 168 s each on 16 vCPUs (AMD EPYC, Intel Xeon).", "RPBE single point on a slab in our DFT code, with a search for lower electronic states, 2 runs (56 to 68 atoms): 45 to 65 s each on 16 vCPUs (Intel Xeon).", "searches for saddles and their ends with a learned potential, and not DFT (68 atoms): 17 s on one shared H100.", "rev-vdW-DF2 force constants of an adsorbate by finite differences in our DFT code, 2 runs (68 atoms): 412 to 768 s each on 16 vCPUs (AMD EPYC, Intel Xeon)."]}